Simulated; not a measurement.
{"formula": "Tl2ZrW3O12", "space_group": "R-3m", "property": "orbital make-up of the electronic states", "method": {"name": "r²SCAN, with Löwdin's projections of the states", "program": "our DFT code", "known_error": "In our tests on 61 crystals, our DFT code and VASP agreed within 0.05 eV on a centre and 1 point on a share nine times in ten, but another choice of orbitals often changes a share by 10 to 60% of itself, and typically moves a centre by 0.1 eV, or by 0.3 for an early metal's d and 0.7 for a metal's p."}, "notes": ["Our DFT code projects the states on free atoms' orbitals, made orthogonal by Löwdin's method, and our own script averages over energy, so counts and shares are approximate.", "A shell's centre is the mean energy of the middle 80% of its filled states, over all its element's atoms, and its marks are the means around their 10% and 90% points. Its count includes its share of the bonds, so a formally empty shell has one too.", "What a shell has below the lowest energy that is counted, as in the 2s bands of N, O and F, is left out, so its count can be short.", "Energies are from the valence-band top, and states are counted down to −12 eV, or −17 for Tl 6s. A shell may have gaps between its marks, so its centre is a mean and needn't be a level. Weight in a distant band can pull a mark far out, and the centre too.", "The shares of the highest filled and the lowest empty state are means over any states that are degenerate with them. Those within 0.3 eV can differ, since a flatter band nearby can outweigh that state.", "The rest of the states lies in shells that aren't named, such as most elements' outer s, or in no orbital, as between the atoms. Most metals' empty p shells aren't projected on, so their neighbours' counts and shares take in part of that weight.", "These states are calculated without spin–orbit coupling, which would split Tl 6p and W 5d.", "The remaining notes are on the crystal's structure and ground state.", "In a wide-gap oxide of Ti, V, Nb, Ta, Mo or W, the gap in r²SCAN is typically 0 to 15% below the measured edge of absorption, by our tests.", "With spin–orbit coupling a gap in r²SCAN is usually too narrow, so it needn't be nearer the real one than the gap without."], "caution": "The crystal's structure or ground state is in some doubt; see the notes after the results.", "structure": {"cell": {"a": 7.314, "c": 18.362}, "sites": [["Tl", "6c", 0, 0, 0.3396], ["Zr", "3a", 0, 0, 0], ["W", "9d", 0.5, 0, 0.5], ["O", "18h", 0.1212, 0.8788, 0.1837], ["O", "18h", 0.1337, 0.8663, 0.9335]], "relaxed_in": "r²SCAN", "starting_structure": "a calculated one from the Alexandria database"}, "values": {"filled_shells": {"Tl 6s": {"electrons_per_atom": 1.9, "centre_eV": -2.68, "lower_mark_eV": -4.7, "upper_mark_eV": -0.6}, "Tl 6p": {"electrons_per_atom": 0.4, "centre_eV": -2.26, "lower_mark_eV": -4.6, "upper_mark_eV": -0.6}, "Zr 4d": {"electrons_per_atom": 1.7, "centre_eV": -2.78, "lower_mark_eV": -4.9, "upper_mark_eV": -0.9}, "W 5d": {"electrons_per_atom": 3.0, "centre_eV": -4.11, "lower_mark_eV": -6.0, "upper_mark_eV": -2.0}, "O 2p": {"electrons_per_atom": 4.8, "centre_eV": -2.2, "lower_mark_eV": -5.0, "upper_mark_eV": -0.4}}, "shares_within_0.3_eV_of_the_valence_band_top_percent": {"O 2p": 93, "Tl 6s": 3, "W 5d": 1, "Zr 4d": 1, "Tl 6p": 1, "the rest": 2}, "shares_within_0.3_eV_of_the_conduction_band_bottom_percent": {"W 5d": 69, "O 2p": 27, "Tl 6p": 1, "the rest": 3}, "shares_of_the_highest_filled_state_percent": {"O 2p": 95, "Tl 6s": 2, "the rest": 1}, "shares_of_the_lowest_empty_state_percent": {"W 5d": 70, "O 2p": 23, "Tl 6p": 4, "the rest": 3}}, "ground_state": {"method": "r²SCAN", "program": "our DFT code", "energy_above_hull_meV_per_atom": 28, "magnetic_order": "none"}, "notes_on_the_results": {"notes": ["The remaining notes are on the crystal's structure and ground state.", "Another structure of this formula, one built by analogy with a form of Tl₂ZrTe₃O₁₂, in space group C2, lies 25 meV per atom below the crystal."]}, "run_times": {"this_property": ["Our DFT code, r²SCAN single point with density of states (18 atoms, 5×5×5 k-mesh, 10×10×10 k-mesh for the density of states): 29 s on 16 vCPUs (Intel Xeon)."]}}